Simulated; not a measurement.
{"formula": "Mg2Cu7Al12", "space_group": "P-6", "property": "electric field gradients and quadrupole couplings", "method": {"name": "r²SCAN", "program": "dft", "known_error": "In our tests on 74 crystals, 83 quadrupole couplings of various elements lay typically 10% from the measured ones, and within 25% four times in five, though small ones can be far off."}, "notes": ["The gradients are for atoms at rest. Vzz is the tensor's principal value of largest size. A coupling is the size of eQVzz/h, for the isotope's tabulated quadrupole moment Q (Stone, IAEA, INDC(NDS)-0833, 2021). A site's number counts its element's sites in the structure's order."], "caution": "Some of these results are doubtful; see the notes after them.", "values": {"sites": {"Mg1": {"Vzz_1e21_V_per_m2": -0.12, "asymmetry": 0.0, "isotope": "25Mg", "quadrupole_coupling_size_MHz": 0.564, "highest_NQR_line_MHz": 0.169}, "Mg2": {"Vzz_1e21_V_per_m2": -0.09, "asymmetry": 0.0, "isotope": "25Mg", "quadrupole_coupling_size_MHz": 0.416, "highest_NQR_line_MHz": 0.125}, "Cu1": {"Vzz_1e21_V_per_m2": 2.32, "asymmetry": 0.0, "Vzz_axis": "along c", "isotope": "63Cu", "quadrupole_coupling_size_MHz": 12.3, "highest_NQR_line_MHz": 6.17}, "Cu2": {"Vzz_1e21_V_per_m2": -2.49, "asymmetry": 0.93, "Vzz_axis": "at right angles to c (towards a neighbouring Al)", "isotope": "63Cu", "quadrupole_coupling_size_MHz": 13.2, "highest_NQR_line_MHz": 7.51}, "Cu3": {"Vzz_1e21_V_per_m2": 2.3, "asymmetry": 0.7, "Vzz_axis": "along c", "isotope": "63Cu", "quadrupole_coupling_size_MHz": 12.2, "highest_NQR_line_MHz": 6.59}, "Al1": {"Vzz_1e21_V_per_m2": 2.05, "asymmetry": 0.53, "isotope": "27Al", "quadrupole_coupling_size_MHz": 7.27, "highest_NQR_line_MHz": 2.08}, "Al2": {"Vzz_1e21_V_per_m2": -1.35, "asymmetry": 0.97, "isotope": "27Al", "quadrupole_coupling_size_MHz": 4.77, "highest_NQR_line_MHz": 1.27}, "Al3": {"Vzz_1e21_V_per_m2": 1.8, "asymmetry": 0.27, "isotope": "27Al", "quadrupole_coupling_size_MHz": 6.39, "highest_NQR_line_MHz": 1.89}, "Al4": {"Vzz_1e21_V_per_m2": 0.71, "asymmetry": 0.7, "isotope": "27Al", "quadrupole_coupling_size_MHz": 2.53, "highest_NQR_line_MHz": 0.703}}}, "structure": {"cell": {"a": 10.611, "c": 3.2}, "sites": [["Mg", "1a", 0, 0, 0], ["Mg", "1d", "1/3", "2/3", 0.5], ["Cu", "1e", "2/3", "1/3", 0], ["Cu", "3j", 0.0876, 0.4671, 0], ["Cu", "3k", 0.2408, 0.1977, 0.5], ["Al", "3j", 0.1104, 0.7095, 0], ["Al", "3j", 0.4027, 0.1678, 0], ["Al", "3k", 0.0513, 0.2689, 0.5], ["Al", "3k", 0.5166, 0.4171, 0.5]], "relaxed_in": "r²SCAN", "starting_structure": "a calculated one from the Alexandria database"}, "ground_state": {"method": "r²SCAN", "program": "dft", "energy_above_hull_meV_per_atom": 78, "magnetic_order": "none"}, "notes_on_the_results": {"notes": ["By Löwdin's projections, Cu1's d orbitals hold 9.68 electrons, and dxy + dx²−y² − (dxz + dyz)/2 − dz² is −0.05, with z along the axis of Vzz; Cu2's d orbitals hold 9.71 electrons, and dxy + dx²−y² − (dxz + dyz)/2 − dz² is +0.04, with z along the axis of Vzz; Cu3's d orbitals hold 9.71 electrons, and dxy + dx²−y² − (dxz + dyz)/2 − dz² is −0.03, with z along the axis of Vzz. These counts move charge from anions to cations, so they compare only between sites with like neighbours, and to about 0.03 electron. A positive imbalance makes Vzz more positive, but uneven p orbitals, which aren't counted, often outweigh it.", "At Mg1, Mg2, Al1, Al2, Al3 and Al4, a coarser mesh of k-points may change the gradient by up to a quarter, or by 0.04 × 10²¹ V/m² where it is small.", "Where the asymmetry is near 1, Vzz's sign and axis say little."]}, "run_times": {"this_property": ["r²SCAN single point with electric field gradients, 2 runs (21 atoms): 20 s (400 k-points) and 46 s (720 k-points) on 16 vCPUs.", "r²SCAN single point (21 atoms, 400 k-points): 20 s on 16 vCPUs (AMD EPYC).", "Together these used 23 vCPU-minutes."]}}